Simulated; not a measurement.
{"formula": "CsMn2PuBr8", "space_group": "R-3", "property": "effective masses", "method": {"name": "r²SCAN+U+rVV10 without spin–orbit coupling or phonons, as the bare bands' conductivity masses, averaged over each edge's carriers at 300 K", "program": "The DFT code and BoltzTraP2 26.3.1"}, "notes": ["A carrier's mass is the harmonic mean over directions.", "The distance to the next band is the least at one k-point, among the states within 0.1 eV of the edge.", "The masses are averaged over magnetic domains.", "The moments are held in their order, which a real crystal may have lost at 300 K. Another order, even of nearly the same energy, can halve or double a heavy mass.", "Values are capped at 50 mₑ. A heavier mass is only rough, and the interpolation's noise can make it far too light.", "These masses can depend strongly on the U, and with the same U two codes differed by a quarter in one of our tests. Real carriers in such a crystal may hop as small polarons, which are left out.", "In reality an actinide's 5f bands are much changed by spin–orbit coupling and by correlation, which are left out, so the figures for any edge that is made of them are only a rough guide.", "The remaining notes are on the crystal's structure and ground state.", "A partly filled 5f shell has several states in r²SCAN, and a calculation can end in one that is up to 0.1 eV per atom above the lowest, with another gap and another ranking of the magnetic orders.", "r²SCAN puts the filled 5f levels of plutonium too high and the empty ones too low, so the real gap may be much wider than r²SCAN's, as it was by 1.5 to 2 eV in our tests of three dioxides.", "With spin–orbit coupling a gap in r²SCAN+U+rVV10 is usually too narrow, so it needn't be nearer the real one than the gap without.", "r²SCAN+U+rVV10 can choose the wrong magnetic order, or give one to a crystal that really has none."], "caution": "Some of these results are doubtful; see the notes after them.", "values": {"electron_mass_mₑ": "over 50", "electron_masses_by_direction_mₑ": {"in the ab plane": "over 50", "along c": "over 50"}, "electron_density_of_states_mass_mₑ": 23, "effective_density_of_conduction_states_at_300_K_per_cm3": 2.8e+21, "distance_to_the_next_conduction_band_of_its_spin_eV": 0.01, "hole_mass_mₑ": "over 50", "hole_masses_by_direction_mₑ": {"in the ab plane": "over 50", "along c": "over 50"}, "hole_density_of_states_mass_mₑ": 20, "effective_density_of_valence_states_at_300_K_per_cm3": 2.3e+21, "distance_to_the_next_valence_band_of_its_spin_eV": 0.2}, "structure": {"cell": {"a": 6.881, "c": 29.587}, "sites": [["Cs", "3a", 0, 0, 0], ["Mn", "6c", 0, 0, 0.2529], ["Pu", "3b", 0, 0, 0.5], ["Br", "6c", 0, 0, 0.3348], ["Br", "18f", 0.0177, 0.3548, 0.777]], "relaxed_in": "r²SCAN+U+rVV10 (U = 1.7 eV on Mn)", "starting_structure": "a calculated one from the Alexandria database"}, "ground_state": {"method": "r²SCAN+U+rVV10", "program": "dft", "energy_above_hull_meV_per_atom": 85, "magnetic_order": "antiferromagnetic"}, "notes_on_the_results": {"notes": ["Electrons: 180 mₑ in the ab plane and 2200 along c, with a harmonic mean of 260. Their density-of-states mass, with all bands and valleys, is 23.2 mₑ. At the edge's own wavevector, the next band of its spin lies 0.01 eV higher. Among the states within 0.1 eV of the edge, that vertical distance is no smaller.", "Holes: 4500 mₑ in the ab plane and 4800 along c, with a harmonic mean of 4600. Their density-of-states mass, with all bands and valleys, is 20.1 mₑ. At the edge's own wavevector, the next band of its spin lies 0.20 eV lower. Among the states within 0.1 eV of the edge, that vertical distance is no smaller.", "HSE06 puts a band edge in another valley, so the masses may differ from these.", "The gap of these bands, 1.10 eV, is well under HSE06's, 3.13, so their edges may be other states than the real ones, or have other shapes.", "The magnetic cell is twice as large as the crystal's primitive cell. That folds the bands, so the next band can be the same one, brought from another wavevector.", "The remaining notes are on the crystal's structure and ground state.", "The crystal's relaxation moved far from the starting structure.", "The ground state's moments on plutonium are the spins alone, without the orbital moments that spin–orbit coupling brings. The real moments on plutonium, and their order, may be quite different, or they may vanish.", "In its magnetic order, a distortion strains the crystal by up to 0.3%, which is averaged out in the structure that is given."], "on_the_method": {"known_error": "We have no test on magnets or on bands as narrow as its electrons' and holes', whose masses depend strongly on the functional and the U, and whose real carriers often hop as small polarons."}}, "run_times": {"this_property": ["r²SCAN+U+rVV10 single point with band energies, 5 runs (24 atoms, 64 k-points, spin-polarised): from 4.5 min (bands at 37 k-points) to 12 min (bands at 320 k-points) on 16 vCPUs (Intel Xeon), summing to 43 min.", "BoltzTraP2, band interpolation and Boltzmann transport (24 atoms, 10 bands, 37 irreducible k-points): 2 s on 4 vCPUs (AMD EPYC).", "Together these used 11 vCPU-hours."]}}